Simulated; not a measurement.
{"formula": "RaAlSi4O3N5", "space_group": "Cmc2_1", "property": "relaxed structure and formation energy", "method": {"name": "r²SCAN", "program": "dft", "known_error": "On compounds other than oxides and halides in our tests, it missed measured formation enthalpies by 0.06 eV per atom and volumes by 1.6% on average."}, "notes": ["A learned potential took the relaxation's first steps, and DFT finished it. No distortion of lower symmetry was looked for, except any that an order of spins or orbitals brings, so the crystal may be unstable against one.", "The values with spin–orbit coupling rest on a further run, with no atom moved. All the others leave it out.", "The hull is built from a list of measured and predicted phases of these elements, in the same method. Most of those were relaxed by a learned potential and then loosely by DFT, which in a few left the potential's cell as it was.", "A label such as Si1 counts that element's sites, in the structure's order.", "Our list of phases has no other structure of this formula, so none was compared.", "Nearly all the compounds of Ra from which the hull is built are copies of like elements' compounds, so a missing competing phase is likelier than usual.", "Radium has no stable isotope, so this crystal is radioactive.", "The gap in r²SCAN is typically 20 to 30% too narrow, by our tests."], "values": {"formation_energy_eV_per_atom": -1.999, "energy_above_hull_meV_per_atom": 43, "cohesive_energy_eV_per_atom": 6.01, "band_gap_eV": 3.54, "gap_is_direct": false, "least_direct_gap_eV": 3.6, "density_g_per_cm3": 4.39, "volume_Å3_per_atom": 13.05, "magnetic_order": "none", "formation_energy_with_spin_orbit_eV_per_atom": -1.999, "band_gap_with_spin_orbit_eV": 3.55, "least_direct_gap_with_spin_orbit_eV": 3.6, "dimensions_of_bonding": 3, "is_polar": true, "nearest_neighbours_Å": {"Si–O": 1.61, "Si–N": 1.64, "Al–O": 1.76, "Ra–O": 2.88}, "neighbours": {"Ra": "6 O (2 at 2.88, 2 at 2.89 and 2 at 3.46 Å) and 5 N (2 at 3.05, 2 at 3.28 and 1 at 3.29 Å) [1 more N at 3.85 Å]", "Al": "3 O (1 at 1.76 and 2 at 1.79 Å) and 1 N at 1.77 Å [AlO₃N tetrahedron, angles 101 to 116°]", "Si1 and Si3": "1 O at 1.61 to 1.64 Å and 3 N at 1.72 to 1.75 Å [SiON₃ tetrahedron, angles 107 to 113°]", "Si2": "4 N (1 at 1.64, 1 at 1.78 and 2 at 1.79 Å) [SiN₄ tetrahedron, angles 105 to 115°]", "O1": "1 Si at 1.61 Å, 1 Al at 1.76 Å (Si–O–Al 143°) and 2 Ra at 3.46 Å", "O2": "1 Si at 1.64 Å, 1 Al at 1.79 Å (Si–O–Al 130°) and 2 Ra at 2.88 and 2.89 Å", "N1 and N4": "3 Si at 1.72 to 1.79 Å and 1 Ra at 3.28 to 3.29 Å", "N2": "3 Si (2 at 1.73 and 1 at 1.75 Å)", "N3": "1 Si at 1.64 Å, 1 Al at 1.77 Å (Si–N–Al 143°) and 2 Ra at 3.05 Å"}, "shortest_distances_of_other_pairs_Å": {"Si–Si": 2.8, "Al–Si": 3.11, "Ra–Al": 3.57, "Ra–Si": 3.64}, "lowest_mixture_of_other_formulas": [{"formula": "RaAlSi5O2N7", "space_group": "P1", "share_of_atoms": 0.74, "formation_energy_eV_per_atom": -1.773, "structure_is_by_analogy": true}, {"formula": "RaAl2Si2O8", "space_group": "P-3", "share_of_atoms": 0.109, "formation_energy_eV_per_atom": -3.262, "structure_is_by_analogy": true}, {"formula": "Ra3Si6O9N4", "space_group": "P3", "share_of_atoms": 0.092, "formation_energy_eV_per_atom": -2.593, "structure_is_by_analogy": true}, {"formula": "RaAl2Si3O4N4", "space_group": "Cmc2_1", "share_of_atoms": 0.059, "formation_energy_eV_per_atom": -2.304, "structure_is_by_analogy": true}], "energy_above_that_mixture_meV_per_atom": 43}, "structure": {"cell": {"a": 5.652, "b": 13.711, "c": 9.43}, "sites": [["Ra", "4a", 0, 0.023, 0], ["Al", "4a", 0, 0.4716, 0.2687], ["Si", "4a", 0, 0.2893, 0.0577], ["Si", "4a", 0, 0.2975, 0.4997], ["Si", "8b", 0.2477, 0.3263, 0.7794], ["O", "4a", 0, 0.4003, 0.1139], ["O", "8b", 0.2435, 0.4452, 0.7598], ["N", "4a", 0, 0.2007, 0.3744], ["N", "4a", 0, 0.2896, 0.8726], ["N", "4a", 0, 0.407, 0.4308], ["N", "8b", 0.2504, 0.2753, 0.6112]], "relaxed_in": "r²SCAN", "before_relaxation": {"source": "a guess, made by putting other elements into another crystal's structure, with its cell estimated from like compounds, by learned potentials and a fit to DFT's volumes", "space_group": "Cmc2_1", "cell": {"a": 5.676, "b": 13.786, "c": 9.449}, "sites": [["Ra", "4a", 0, 0.0098, 0], ["Al", "4a", 0, 0.4714, 0.2629], ["Si", "4a", 0, 0.2903, 0.0489], ["Si", "4a", 0, 0.2968, 0.4919], ["Si", "8b", 0.2463, 0.3239, 0.7696], ["O", "4a", 0, 0.4017, 0.1051], ["O", "8b", 0.2415, 0.4432, 0.7516], ["N", "4a", 0, 0.2022, 0.3636], ["N", "4a", 0, 0.2897, 0.8646], ["N", "4a", 0, 0.4066, 0.4249], ["N", "8b", 0.2486, 0.2721, 0.6029]]}}, "notes_on_the_results": {"notes": ["Through its 6 O and 5 N, Ra shares edges with 4 Ra, 4 Al and 7 Si, and corners with 3 Si. Through its 3 O and 1 N, Al shares edges with 4 Ra, and corners with 4 Si. Through its 1 O and 3 N, Si1 shares an edge with 1 Ra, and corners with 2 Ra, 1 Al and 6 Si (Si–N–Si 119 to 124°). Through its 4 N, Si2 shares edges with 2 Ra, and corners with 1 Ra, 1 Al and 6 Si (Si–N–Si 118 to 124°). Through its 1 O and 3 N, Si3 shares edges with 2 Ra, and corners with 1 Al and 6 Si (Si–N–Si 108 to 121°).", "The formation energy is relative to bcc Ra, fcc Al, diamond Si, O₂ molecules and N₂ molecules.", "The relaxed crystal is itself among the listed phases, one built by analogy with a form of BaAlSi₄O₃N₅.", "No moments survive from a start with parallel spins.", "The band gap is indirect, from the zone-boundary point k = (0.5, 0.5, 0) to Γ. The least direct gap lies at Γ. Here k is in the reciprocal axes of the conventional cell."]}, "run_times": {"relaxation_and_ground_state": ["The learned potential PET-MAD, first guess at the structure, which DFT may not use (28 atoms): 18 s on 4 vCPUs (AMD EPYC).", "r²SCAN single point, 2 runs (28 atoms): 27 s (24 k-points) and 2.1 min (32 k-points, spin-polarised) on 4 vCPUs (Intel Xeon).", "r²SCAN single point (28 atoms, 120 k-points): 30 s on 16 vCPUs (Intel Xeon).", "r²SCAN relaxation (28 atoms, 32 k-points, 8 steps): 53 s on 16 vCPUs (Intel Xeon).", "r²SCAN single point with band energies, 2 runs (28 atoms, 45 k-points): 22 s (bands at 19 k-points) and 34 s (bands at 63 k-points) on 16 vCPUs (Intel Xeon).", "r²SCAN+SOC single point with band energies (28 atoms, 24 k-points, bands at 11 k-points): 2.0 min on 16 vCPUs (Intel Xeon).", "Together these used 81 vCPU-minutes."]}}